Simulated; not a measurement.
{"formula": "Ba2TiAs3", "space_group": "Cmcm", "property": "surface energy and work function", "of": {"face": "(1 1 0)", "termination": "Ba, with As at 0.91 Å beneath it as cut"}, "method": {"name": "r²SCAN+rVV10 on a slab", "program": "dft", "known_error": "In our r²SCAN tests on four faces of Fe and Ni, work functions were 0.25 to 1.0 eV too low, and Fe's mean surface energy matched measurement; other magnets' are untested."}, "notes": ["The slab was started in the crystal's magnetic order, and no other was tried at the face.", "The surface stress is rough: in our test on one face of a metal, it went from 0.8 to 1.9 N/m with the mesh and the thickness.", "The cut breaks 17.5 Ba–As (3.31 to 3.40 Å) bonds per nm², for the two new faces together.", "The slab is bare and stoichiometric. A learned potential (PET-OMat) chose its cut and starting positions, from which r²SCAN+rVV10 relaxed it. A reconstruction may have been missed, and no other thickness was tried."], "caution": "The crystal's structure or ground state is in some doubt; see the notes after the results.", "structure": {"cell": {"a": 12.637, "b": 9.186, "c": 5.845}, "sites": [["Ba", "8g", 0.1482, 0.1673, 0.25], ["Ti", "4c", 0, 0.5952, 0.25], ["As", "4c", 0, 0.8584, 0.25], ["As", "8e", 0.3491, 0, 0]], "relaxed_in": "r²SCAN+rVV10", "starting_structure": "a calculated one from the Alexandria database", "slab": {"atoms": 48, "thickness_A": 14.9, "surface_cell": {"a": 5.84, "b": 15.62, "gamma": 90.0}}}, "values": {"surface_energy_J_per_m2": 0.79, "work_function_eV": 1.92, "tensile_surface_stress_averaged_over_directions_N_per_m": 1.1, "outer_atoms_move_out_from_slab_middle_A": {"Ba": -0.17}}, "ground_state": {"method": "r²SCAN+rVV10", "program": "dft", "energy_above_hull_meV_per_atom": 0, "magnetic_order": "antiferromagnetic", "kind_of_order_is_decided_in_this_method": false}, "notes_on_the_results": {"notes": ["The remaining notes are on the crystal's structure and ground state.", "The magnetic order is undecided, since the lowest states are too close to rank with confidence. Only some starts reach its moments, and DFT often gives such a metal moments that the real one lacks, so this one's may not be real."]}, "run_times": {"this_property": ["The learned potential PET-OMat, first guess at the structure, which DFT may not use (24 atoms): 8 s on 4 vCPUs (AMD EPYC).", "The learned potential PET-OMat, screening and relaxations of candidate slabs, 3 runs (at most 96 atoms): from 33 s (1 face) to 3.6 min (12 faces) on 16 vCPUs (AMD EPYC), summing to 5.5 min.", "r²SCAN+rVV10 relaxation in a fixed cell, 4 runs (spin-polarised, cell with vacuum): from 3.0 min (48 atoms, 21 k-points, 5 steps) to 9.9 min (24 atoms, 28 k-points, 7 steps) on 16 vCPUs (Intel Xeon), summing to 29 min.", "r²SCAN+rVV10 single point, 9 runs: from 26 s (24 atoms, 384 k-points) to 4.8 min (72 atoms, 24 k-points, cell with vacuum) on 16 vCPUs, summing to 21 min.", "r²SCAN+rVV10 single point with band energies (72 atoms, 24 k-points, bands at 14 k-points, cell with vacuum): 7.2 min on 16 vCPUs (Intel Xeon).", "Together these used 17 vCPU-hours.", "These runs were for 3 cuts of its faces together."]}}